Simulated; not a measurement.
{"formula": "CoInTaS3", "space_group": "P2_1/m", "property": "dielectric response", "method": {"name": "PBEsol+U (U = 3.32 eV on Co) perturbation theory, at 0 K", "program": "dft", "known_error": "In our tests of PBEsol on magnetic insulators, nearly all with a U, the electronic permittivity was typically 17% above the measured one (17 crystals, whose mean errors ran from 5 to 40%), and the static one typically 15% off, mostly too high, and at worst by about 43% (19, many measured at room temperature), but no tested crystal had a moment on a 4d or 5d metal."}, "notes": ["HSE06, or a U, can also open a gap in a crystal that is really a metal, and an insulator's response then doesn't apply to it.", "The remaining notes are on the crystal's structure and ground state.", "Without a U, r²SCAN can turn an insulating sulfide or selenide with moments into a metal, as r²SCAN did GaV₄S₈ in our tests, though most such metals had no gap in HSE06 either.", "r²SCAN can give a metal moments that are too large, or that the real one lacks, and can choose the wrong order.", "r²SCAN puts the magnetic metals Cr, Fe and Co too low in energy beside many of their compounds, so this crystal's energy above the hull may be too high."], "caution": "Some of these results are doubtful; see the notes after them.", "values": {"static_permittivity": null, "electronic_permittivity": null, "ionic_permittivity": null, "refractive_index": null, "principal_refractive_indices": null, "birefringence": null, "reflectance_below_the_gap": null, "electronic_polarisability_Å3_per_formula_unit": null, "static_permittivity_tensor": null, "electronic_permittivity_tensor": null, "born_charges_e": null, "infrared_active_frequencies_cm-1": null, "permittivity_that_each_adds": null, "other_optical_frequencies_cm-1": null, "highest_polar_longitudinal_frequency_cm-1": null}, "structure": {"cell": {"a": 7.926, "b": 3.448, "c": 9.951, "beta": 116.52}, "sites": [["Co", "2e", 0.0793, 0.25, 0.1065], ["In", "2e", 0.322, 0.25, 0.7952], ["Ta", "2e", 0.712, 0.25, 0.6767], ["S", "2e", 0.0742, 0.25, 0.3306], ["S", "2e", 0.552, 0.25, 0.3849], ["S", "2e", 0.764, 0.25, 0.9326]], "relaxed_in": "r²SCAN", "starting_structure": "a calculated one from the Alexandria database"}, "ground_state": {"method": "r²SCAN", "program": "dft", "energy_above_hull_meV_per_atom": 104, "magnetic_order": "ferromagnetic", "kind_of_order_is_decided_in_this_method": false}, "notes_on_the_results": {"notes": ["No permittivity is given. In r²SCAN the gap is under 0.3 eV, so the crystal was relaxed again in PBEsol+U, with a U of 3.32 eV on Co. These results are for that crystal, and the structure that is given is the one from which it began. The new cell is 5.2% smaller. In PBEsol+U the crystal has no gap, so it screens a steady field completely.", "The crystal has no gap in r²SCAN, and a separate run found one of 0.06 eV in HSE06. That gap is without spin–orbit coupling, which could narrow or close it.", "The remaining notes are on the crystal's structure and ground state.", "The crystal's relaxation moved far from the starting structure.", "The magnetic order is undecided, since the lowest states are too close to rank with confidence."]}, "run_times": {"this_property": ["r²SCAN+U+rVV10 single point, 4 runs (12 atoms, spin-polarised): from 17 s (24 k-points, light settings) to 23 s (40 k-points) on 4 vCPUs (Intel Xeon), summing to 77 s.", "r²SCAN+U+rVV10 search for the lowest filling of the orbitals, 2 runs (12 atoms, 15 k-points, spin-polarised, light settings): 31 to 80 s each on 4 vCPUs (Intel Xeon).", "r²SCAN+U+rVV10 relaxation, 2 runs (12 atoms, spin-polarised): 51 s (160 k-points, 8 steps) and 83 s (378 k-points, 3 steps) on 16 vCPUs (Intel Xeon).", "PBEsol+U single point, 14 runs (12 atoms, spin-polarised): from 11 s (24 k-points, light settings) to 23 s (40 k-points) on 4 vCPUs (Intel Xeon), summing to 3.5 min.", "PBEsol+U search for the lowest filling of the orbitals, 2 runs (12 atoms, 15 k-points, spin-polarised, light settings): 10 to 47 s each on 4 vCPUs (Intel Xeon).", "PBEsol+U relaxation, 2 runs (12 atoms, spin-polarised): 21 s (160 k-points, 9 steps) and 60 s (400 k-points, 5 steps) on 16 vCPUs.", "PBEsol+U single point with band energies (12 atoms, 400 k-points, bands at 288 k-points, spin-polarised): 49 s on 16 vCPUs (Intel Xeon).", "Together these used 1.7 vCPU-hours."]}}